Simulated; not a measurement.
{"formula": "Ti4VRh3", "space_group": "P4/mmm", "property": "altermagnetism and spin splitting", "method": {"name": "r²SCAN", "program": "dft", "known_error": "Its classing of a given order agreed with a second analysis for all 137 antiferromagnets in our tests, so it is as sure as the calculated order and structure."}, "notes": ["In the calculated order, spins are opposed in half of the V–V pairs at 3.11 Å and in half at 4.40 Å. The real crystal's pattern can be another.", "The remaining notes are on the crystal's structure and ground state.", "r²SCAN can give a metal moments that are too large, or that the real one lacks, and can choose the wrong order."], "caution": "The crystal's structure or ground state is in some doubt; see the notes after the results.", "structure": {"cell": {"a": 3.112, "c": 12.257}, "sites": [["Ti", "2g", 0, 0, 0.1247], ["Ti", "2g", 0, 0, 0.3754], ["V", "1c", 0.5, 0.5, 0], ["Rh", "1d", 0.5, 0.5, 0.5], ["Rh", "2h", 0.5, 0.5, 0.2558]], "relaxed_in": "r²SCAN", "starting_structure": "a calculated one from the Alexandria database"}, "values": {"is_altermagnet": false, "largest_spin_moment_within_a_sphere_μB": 1.31}, "ground_state": {"method": "r²SCAN", "program": "dft", "energy_above_hull_meV_per_atom": 38, "magnetic_order": "antiferromagnetic"}, "notes_on_the_results": {"notes": ["It isn't an altermagnet, since a translation takes one spin's atoms to the other's, which makes the two spins' bands the same at every k-point. None of the orders that were searched is one.", "The remaining notes are on the crystal's structure and ground state.", "The crystal lies 38 meV per atom above another structure of this formula, one built by analogy with a form of Ti₄VGa₃, in space group I4/mmm.", "In its magnetic order, a distortion shifts atoms by up to 0.03 Å, which is averaged out in the structure that is given."]}}